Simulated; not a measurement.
{"formula": "Yb2Fe3Si5", "space_group": "P4/mnc", "property": "magnetic ground state among collinear orders", "method": {"name": "r²SCAN", "program": "dft", "known_error": "On metals of V to Ni other than oxides and halides in our tests, it told rightly whether a magnet has a net moment or is an antiferromagnet in 82 of 96, made strong magnets' net moments 14% too large on average, and gave moments to 13 of 22 that have no magnetic order. Its competing phases and elements may have used any of our builds. Put on one zero, their energies agreed within 0.13 meV per atom in nine of ten, but about one magnetic run in fifty ended in another state."}, "notes": ["The moments are spins alone, and a site's is that within a sphere whose radius is about 0.4 of its atom's shortest bond.", "A label such as Fe1 counts that element's sites, in the structure's order.", "The values with spin–orbit coupling rest on a further run, with no atom moved and the spins started along c. All the others leave it out.", "The polarisation is averaged over about 0.1 eV.", "Moments that are too large can reverse the polarisation's sign, as they do in iron.", "r²SCAN binds trivalent Yb too weakly, by about 0.6 eV for each Yb atom beyond its usual error, and divalent YbCl₂ by 0.4, in our tests against measurement. It also puts Yb's filled 4f levels too high, which narrows the gap of a compound of divalent Yb or closes it.", "In our tests r²SCAN made most magnetic metals' net moments too large, a few by over half. A weak moment can be several times too large, and even a large one may not be real."], "caution": "Some of these results are doubtful; see the notes after them.", "values": {"magnetic_order": "ferrimagnetic", "kind_of_order_is_decided_in_this_method": false, "net_moment_μB_per_formula_unit": 0.66, "magnetisation_T": 0.054, "site_moments_μB": {"Yb": [0.14, 0.0, -0.05], "Fe1": [1.89, 1.82], "Fe2": {"from": -1.0, "to": 0.43}, "Si3": -0.02}, "spin_polarisation_at_fermi_level_percent": 3, "with_spin_orbit": {"sizes_of_spin_moments_μB": {"Fe": {"from": 0.42, "to": 1.88}}, "net_spin_moment_μB_per_formula_unit": 0.65}, "without_it_on_the_same_k_points": {"sizes_of_spin_moments_μB": {"Fe": {"from": 0.42, "to": 1.89}}, "net_spin_moment_μB_per_formula_unit": 0.65}, "list_of_orders": [{"order": "the ground state's order (spins opposed in none of the Fe1–Fe1 pairs at 2.68 Å, half of the Fe2–Fe2 pairs at 2.77 Å, half at 3.92 Å, 3/4 of the Fe1–Fe2 pairs at 4.11 Å and none of the Fe1–Fe1 pairs at 7.33 Å)", "energy_meV_per_magnetic_atom": -1.4}, {"order": "spins opposed in none of the Fe1–Fe1 pairs at 2.68 Å, half of the Fe2–Fe2 pairs at 2.77 Å, all at 3.92 Å, half of the Fe1–Fe2 pairs at 4.11 Å and none of the Fe1–Fe1 pairs at 7.33 Å", "energy_meV_per_magnetic_atom": -0.1}, {"order": "spins opposed in none of the Fe1–Fe1 pairs at 2.68 Å, none of the Fe2–Fe2 pairs at 2.77 Å, none at 3.92 Å, all of the Fe1–Fe2 pairs at 4.11 Å and none of the Fe1–Fe1 pairs at 7.33 Å", "energy_meV_per_magnetic_atom": 0}, {"order": "spins opposed in all of the Fe1–Fe1 pairs at 2.68 Å and none at 7.33 Å (1.7 μB on only 1/3 of the Fe)", "energy_meV_per_magnetic_atom": 49}]}, "structure": {"cell": {"a": 10.376, "c": 5.346}, "sites": [["Yb", "8h", 0.07, 0.2349, 0], ["Fe", "4d", 0, 0.5, 0.25], ["Fe", "8h", 0.3551, 0.6211, 0], ["Si", "4e", 0, 0, 0.2613], ["Si", "8g", 0.1787, 0.6787, 0.25], ["Si", "8h", 0.1861, 0.4756, 0]], "relaxed_in": "r²SCAN", "starting_structure": "a calculated one from the Materials Project"}, "ground_state": {"method": "r²SCAN", "program": "dft", "energy_above_hull_meV_per_atom": 0}, "notes_on_the_results": {"notes": ["By their coarse meshes of k-points, the list's energies can be several meV off.", "The magnetic order is undecided, since the lowest states are too close to rank with confidence. One of them has a net moment of 1.0 μB per formula unit, and the values are for another. Spins are parallel out to 3.92 Å, and opposed in all of the Fe1–Fe2 pairs at 4.12 Å and in none of the Fe2–Fe2 pairs at 4.35 Å. That leaves out the Fe atoms with smaller moments.", "This is the lowest state found from 52 collinear starts. The list's distances and energies, per magnetic atom, are from rougher runs with fewer k-points, on the structure relaxed from parallel spins. With the two compared states relaxed and with the full k-points, this state lies 2.0 meV per magnetic atom below the state that parallel spins led to. Some spins of a parallel start turned over by themselves, so there is no relaxed parallel state to compare with. The list leaves out further states, from +3.7 up. The atoms that count as magnetic here are 5/6 of the Fe.", "In its magnetic order, a distortion shifts atoms by up to 0.01 Å, which is averaged out in the structure that is given.", "Spin–orbit coupling takes the ground state's density of states at the Fermi level from 0.57 to 1.07 per eV per atom. So large a change may come from a sharp peak, and is then unreliable."]}}